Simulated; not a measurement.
{"formula": "CuSn", "space_group": "P6_3/mmc", "property": "electron–phonon coupling and superconductivity", "method": {"name": "Harmonic phonons and their coupling to the electrons by linear response in r²SCAN, without spin–orbit coupling, and then the isotropic Eliashberg equations, with an assumed μ* of 0.13, the conventional value (arXiv:cond-mat/9604124), which we take at the phonons' root mean square energy", "program": "dft", "known_error": "In our tests on 39 superconductors it gave 0.3 to 5.5 times the measured transition temperature, and typically 1.3 times, on 20 its λ was typically 1.5 times the value inferred from experiment, and a few metals that hardly superconduct, or don't, got transitions of up to 12 K."}, "notes": ["The mesh of phonons stands for a supercell 12 Å wide. The electrons' smearing of 0.4 eV, with which the phonons were calculated, can hide a weak charge-density wave. For the sums over the Fermi surface, the phonons and their coupling were interpolated onto a much denser mesh.", "The anisotropic transition temperature is from equations that let the gap vary over the Fermi surface, and follow the density of states away from the Fermi level.", "A transition temperature of zero means that none was found down to 0.1 K.", "The remaining notes are on the crystal's structure and ground state.", "r²SCAN puts grey tin, the reference for Sn, about 0.1 eV per atom too far below white tin, the metal (against the real difference in Mehl et al., arXiv:2010.07168). So a metal's formation energy can be about 0.1 eV too high for each Sn atom, as our fit to measured intermetallics also finds, with a wide scatter. That changes its energy above the hull only where elemental Sn is a competing phase."], "caution": "Some of these results are doubtful; see the notes after them.", "structure": {"cell": {"a": 4.135, "c": 5.021}, "sites": [["Cu", "2a", 0, 0, 0], ["Sn", "2c", "1/3", "2/3", 0.25]], "relaxed_in": "r²SCAN", "starting_structure": "a calculated one from the Materials Project"}, "values": {"electron_phonon_coupling_lambda": 0.35, "lambda_by_the_element_that_moves": {"Cu": 0.12, "Sn": 0.23}, "three_lowest_branches_share_of_lambda_percent": 46, "most_strongly_coupled_share_of_the_zone_that_gives_half_of_lambda_percent": 43, "superconducting_temperature_K": 0.0, "superconducting_temperature_at_other_mu_star_K": {"0.10": 0.19, "0.16": 0}, "superconducting_temperature_anisotropic_K": 0.1, "sommerfeld_coefficient_with_phonon_enhancement_mJ_per_K2_per_mol_of_formula_units": 2.0, "states_of_both_spins_at_fermi_level_per_eV_per_atom": 0.31, "plasma_energy_eV": 8.3, "root_mean_square_fermi_speed_1e6_m_per_s": 1.25, "coupling_weighted_logarithmic_mean_phonon_energy_meV": 11, "coupling_weighted_root_mean_square_phonon_energy_meV": 13, "lambda_times_mean_square_phonon_energy_meV2": 62, "phonon_energy_below_which_half_of_lambda_lies_meV": 12, "highest_phonon_energy_meV": 30}, "measured": ["Measured on Cu50Sn50 (amorphous, metallic glass): superconducting temperature 3.01 K."], "ground_state": {"method": "r²SCAN", "program": "dft", "energy_above_hull_meV_per_atom": 11, "magnetic_order": "none"}, "notes_on_the_results": {"notes": ["With an eighth of the points on the mesh for the Fermi surface, λ comes out within 1%. The full mesh's density of states is within 3% of the converged one. The phonons' own mesh wasn't refined. The phonons were calculated directly at none of the wavevectors that would double the primitive cell, so an instability there could be missed."]}, "run_times": {"this_property": ["r²SCAN single point (4 atoms, 180 k-points): 4 s on 4 vCPUs (Intel Xeon 6975P-C).", "r²SCAN relaxation, 2 runs (4 atoms, 4 steps): 5 s (648 k-points) and 19 s (3,328 k-points) on 4 vCPUs (Intel Xeon 6975P-C).", "r²SCAN DFPT electron–phonon coupling with its ground state, Boltzmann resistivity and Eliashberg equations (4 atoms, 9×9×9 k-mesh, 3×3×3 q-mesh, 20×20×20 fine k- and q-mesh): 20 min on 16 vCPUs (Intel Xeon).", "Together these used 5.3 vCPU-hours."]}}